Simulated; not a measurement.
{"formula": "AgAlSiS4", "space_group": "I-4", "property": "electronic permittivity and Born charges", "method": {"name": "HSE06 perturbation theory, with the ions held, on the structure from r²SCAN", "program": "dft", "known_error": "In our tests of HSE06 on 19 crystals without moments, the electronic permittivity was typically 2% from the measured one, and at worst 35% too low."}, "notes": ["The indices and the reflectance, at normal incidence, hold well below the gap and above the vibrations, and the polarisability is by Clausius and Mossotti's relation. A single permittivity is a mean over directions, and the single index and the reflectance follow from the mean electronic permittivity. The principal indices are listed lowest first, and the birefringence is their spread.", "Tensors have x along a and y in the plane of a and b, and a Born tensor is that of the atom at its site's listed position, with a row for each direction of the field.", "The structure's stability wasn't tested in HSE06.", "The remaining notes are on the crystal's structure and ground state.", "r²SCAN puts Cu's and Ag's filled d levels too high, so such a compound's gap is typically 0.6 to 1.1 eV too narrow, and can close."], "caution": "Some of these results are doubtful; see the notes after them.", "values": {"electronic_permittivity": 4.76, "refractive_index": 2.18, "principal_refractive_indices": [2.17, 2.186, 2.186], "birefringence": 0.016, "reflectance_below_the_gap": 0.138, "electronic_polarisability_Å3_per_formula_unit": 20.6, "electronic_permittivity_tensor": [[4.78, 0, 0], [0, 4.78, 0], [0, 0, 4.71]], "born_charges_e": [{"site": "Ag", "mean": 1.02, "tensor": [[1.09, 0.06, 0], [-0.06, 1.09, 0], [0, 0, 0.89]]}, {"site": "Al", "mean": 2.74, "tensor": [[2.79, -0.61, 0], [0.61, 2.79, 0], [0, 0, 2.64]]}, {"site": "Si", "mean": 2.91, "tensor": [[2.81, 0.22, 0], [-0.22, 2.81, 0], [0, 0, 3.1]]}, {"site": "S", "mean": -1.67, "tensor": [[-1.39, 0.04, -0.15], [-0.13, -1.95, 0.77], [-0.24, 0.77, -1.66]]}]}, "structure": {"cell": {"a": 5.732, "c": 9.427}, "sites": [["Ag", "2a", 0, 0, 0], ["Al", "2b", 0, 0, 0.5], ["Si", "2c", 0, 0.5, 0.25], ["S", "8g", 0.2057, 0.2527, 0.364]], "relaxed_in": "r²SCAN", "starting_structure": "a calculated one from the Alexandria database"}, "ground_state": {"method": "r²SCAN", "program": "dft", "energy_above_hull_meV_per_atom": 7, "magnetic_order": "none"}, "notes_on_the_results": {"notes": ["Those differ slightly, which adds to the error of any difference between the runs, and can by itself fail a check.", "The field's first k-mesh was too coarse, so HSE06's response is from a finer one."]}, "run_times": {"this_property": ["HSE06 single point (7 atoms, 16 k-points): 7 s on 16 vCPUs (AMD EPYC).", "HSE06 DFPT permittivity and Born charges with their ground state (7 atoms, 16 k-points): 2.1 min on 16 vCPUs (AMD EPYC).", "HSE06 DFPT permittivity and Born charges with their ground state (7 atoms, 4×4×4 k-mesh, further k-points of its own for the field's response): 42 s on 16 vCPUs (AMD EPYC).", "Together these used 47 vCPU-minutes."]}}